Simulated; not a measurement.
{"formula": "In5Cl4F3", "space_group": "C2/m", "property": "orbital make-up of the electronic states", "method": {"name": "r²SCAN+rVV10, with Löwdin's projections of the states", "program": "our DFT code", "known_error": "In our tests on 61 crystals, our DFT code and VASP agreed within 0.05 eV on a centre and 1 point on a share nine times in ten, but another choice of orbitals often changes a share by 10 to 60% of itself, and typically moves a centre by 0.1 eV, or by 0.3 for an early metal's d and 0.7 for a metal's p."}, "notes": ["Our DFT code projects the states on free atoms' orbitals, made orthogonal by Löwdin's method, and our own script averages over energy, so counts and shares are approximate.", "A shell's centre is the mean energy of the middle 80% of its filled states, over all its element's atoms, and its marks are the means around their 10% and 90% points. Its count includes its share of the bonds, so a formally empty shell has one too.", "What a shell has below the lowest energy that is counted, as in the 2s bands of N, O and F, is left out, so its count can be short.", "Energies are from the valence-band top, and states are counted down to −12 eV, or −17 for In 5s. A shell may have gaps between its marks, so its centre is a mean and needn't be a level. Weight in a distant band can pull a mark far out, and the centre too.", "The shares of the highest filled and the lowest empty state are means over any states that are degenerate with them. Those within 0.3 eV can differ, since a flatter band nearby can outweigh that state.", "The rest of the states lies in shells that aren't named, such as most elements' outer s, or in no orbital, as between the atoms.", "These states are calculated without spin–orbit coupling, which would split In 5p.", "The remaining notes are on the crystal's structure and ground state.", "The gap of a halide in r²SCAN+rVV10 is typically 25 to 35% too narrow, by our tests."], "caution": "The crystal's structure or ground state is in some doubt; see the notes after the results.", "structure": {"cell": {"a": 15.032, "b": 4.238, "c": 12.536, "beta": 131.31}, "sites": [["In", "2a", 0, 0, 0], ["In", "4i", 0.3408, 0, 0.2919], ["In", "4i", 0.4142, 0, 0.6923], ["Cl", "4i", 0.1281, 0, 0.9456], ["Cl", "4i", 0.148, 0, 0.534], ["F", "2b", 0, 0.5, 0], ["F", "4i", 0.152, 0, 0.2184]], "relaxed_in": "r²SCAN+rVV10", "starting_structure": "a calculated one from the Alexandria database"}, "values": {"filled_shells": {"In 5s": {"electrons_per_atom": 1.5, "centre_eV": -2.73, "lower_mark_eV": -6.4, "upper_mark_eV": -0.4}, "In 5p": {"electrons_per_atom": 0.6, "centre_eV": -3.82, "lower_mark_eV": -5.9, "upper_mark_eV": -1.2}, "Cl 3p": {"electrons_per_atom": 5.4, "centre_eV": -3.17, "lower_mark_eV": -4.6, "upper_mark_eV": -1.7}, "F 2p": {"electrons_per_atom": 5.6, "centre_eV": -5.22, "lower_mark_eV": -6.7, "upper_mark_eV": -3.7}}, "shares_within_0.3_eV_of_the_valence_band_top_percent": {"In 5s": 63, "Cl 3p": 25, "In 5p": 6, "F 2p": 4, "the rest": 1}, "shares_within_0.3_eV_of_the_conduction_band_bottom_percent": {"In 5p": 71, "In 5s": 7, "Cl 3p": 7, "F 2p": 2, "the rest": 13}, "shares_of_the_highest_filled_state_percent": {"In 5s": 59, "Cl 3p": 31, "In 5p": 5, "F 2p": 4, "the rest": 1}, "shares_of_the_lowest_empty_state_percent": {"In 5p": 82, "F 2p": 2, "Cl 3p": 2, "In 5s": 1, "the rest": 13}}, "ground_state": {"method": "r²SCAN+rVV10", "program": "our DFT code", "energy_above_hull_meV_per_atom": 47, "magnetic_order": "none"}, "notes_on_the_results": {"notes": ["The remaining notes are on the crystal's structure and ground state.", "The crystal's relaxation moved far from the starting structure."]}, "run_times": {"this_property": ["Our DFT code, r²SCAN+rVV10 single point with density of states (12 atoms, 6×6×6 k-mesh, 14×14×14 k-mesh for the density of states): 89 s on 16 vCPUs (Intel Xeon)."]}}